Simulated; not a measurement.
{"formula": "NaLiThF6", "space_group": "P4_2nm", "property": "refractive index and optical absorption", "method": {"name": "r²SCAN by independent particles, moved to HSE06's gap, without excitons, local fields, phonons or spin–orbit coupling", "program": "dft", "known_error": "In our tests on 54 crystals with direct gaps over 1.2 eV, it missed the refractive index measured below the gap by 3% on average, while Abbe numbers were about a quarter too high, and absorption near the edge was often only half the measured."}, "notes": ["The onsets rest on HSE06's gap, which is too narrow in such halides, and leave out excitons, which lower a real edge and so take back part of that error. In our tests on five, that gap lay from 1.5 eV under the measured edge of absorption to 0.3 above it.", "The remaining notes are on the crystal's structure and ground state.", "The gap of a halide in r²SCAN is typically 25 to 35% too narrow, by our tests.", "With spin–orbit coupling a gap in r²SCAN is usually too narrow, so it needn't be nearer the real one than the gap without."], "caution": "Some of these results are doubtful; see the notes after them.", "values": {"refractive_index_at_long_wavelengths": 1.45, "electronic_permittivity": 2.1, "refractive_index_at_589_nm": 1.46, "refractive_index_at_589_nm_by_polarisation": {"across c": 1.45, "along c": 1.47}, "birefringence_at_long_wavelengths": 0.024, "birefringence_at_589_nm": 0.025, "abbe_number": 88, "onset_of_direct_absorption_at_1_per_μm_eV": 8.98, "onset_above_band_gap_eV": 0.08, "onset_of_direct_absorption_at_10_per_μm_eV": 9.66, "direct_absorption_at_589_nm_per_μm": 0, "efficiency_of_an_ideal_solar_cell_0.5_μm_thick_by_direct_absorption_percent": 0.0}, "structure": {"cell": {"a": 5.092, "c": 10.114}, "sites": [["Na", "2a", 0, 0, 0], ["Li", "2a", 0, 0, 0.3258], ["Th", "2a", 0, 0, 0.6645], ["F", "4c", 0.1902, 0.1902, 0.4896], ["F", "4c", 0.1888, 0.1888, 0.1762], ["F", "4c", 0.2121, 0.2121, 0.826]], "relaxed_in": "r²SCAN", "starting_structure": "a calculated one from the Alexandria database"}, "ground_state": {"method": "r²SCAN", "program": "dft", "energy_above_hull_meV_per_atom": 109, "magnetic_order": "none"}, "notes_on_the_results": {"notes": ["Every transition is moved up by 1.38 eV, which makes the least direct gap 8.90 eV, as in HSE06. That is also its band gap.", "The transition across r²SCAN's least direct gap, at M, is forbidden or nearly so: its Kane energy 2|p|²/m is under 0.01 eV. The first transition at that point whose mean Kane energy is 1 eV or more lies 1.08 eV higher.", "The polarisations' onsets lie close together: their spread, from where one reaches 1 per μm to where all do, is 0.04 eV.", "Up to 16 eV, the mean ε₂, smoothed by 0.1 eV, has a peak of 3.3 at 11.5 eV.", "Spin–orbit coupling, which is left out, narrows the least direct gap by 0.27 eV, and may move the onsets by as much."]}, "run_times": {"this_property": ["HSE06 single point with band energies (18 atoms, 18 k-points, bands at 7 k-points): 39 s on 16 vCPUs (Intel Xeon).", "r²SCAN single point with independent-particle optics (18 atoms, 64 k-points, 158 bands, k·p interpolation between the k-points): 91 s on 4 vCPUs (Intel Xeon).", "r²SCAN single point with independent-particle optics (18 atoms, 64 k-points, 1 k-point for the optics, 69 empty bands): 34 s on 4 vCPUs (Intel Xeon).", "Together these used 19 vCPU-minutes."]}}